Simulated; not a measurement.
{"step": "NH3* + Cl* → NH2* + HCl*", "covered_by": "Cl*, 6 in the cell, or 5.3 a nm²", "face": "Mo(110)", "about": "Part of a network of reactions for the thermal atomic layer deposition of Mo on itself. The slab was cut from the crystal at rev-vdW-DF2's lattice (a = 3.149 Å), and is 6.7 Å thick, with its lowest 50% of atoms held. In rev-vdW-DF2's tests of this slab with Cl, CO and an adatom, a finer k-mesh than the energies' moved an energy of adsorption by up to 0.03 eV (1.5%), a wider cell (where the site was the same) by 0.02 eV (0.8%), and more held layers by 0.02 eV (0.9%), where the percentages are of those energies' mean size. ", "method": "Plane-wave PAW DFT in our DFT code. rev-vdW-DF2 made the structures and vibrations, from starts that learned potentials proposed, and r²SCAN+rVV10, optB88-vdW and RPBE are single points on those structures. optB88-vdW is close kin to rev-vdW-DF2, so their agreement shows little. RPBE has no dispersion, so it binds large fragments too weakly, to the slab and to each other. A star marks what is adsorbed. Energies are electronic, with no zero-point energy unless they say so. PET-MAD ran with D3 dispersion. The slab is Mo64, with its lowest 32 atoms held, in a cell of 1.12 nm² by 22.5 Å, with a dipole correction. Its k-mesh is 2×2 shifted for structures and 3×3 for energies, which are extrapolated from a Gaussian smearing of 0.2 eV. Each energy had a search for lower electronic states. rev-vdW-DF2's also tested for a magnet, and the other methods have spin only where it found one. In a bond or a structure the slab's atoms are marked (s) and the layer's (l), and z is from the slab's highest atom under the layer alone. Atoms count as bonded within 1.22 times the sum of their covalent radii plus 0.1 Å, and hollows of different stacking aren't told apart. Wavenumbers are with the slab held still, so by the reduced mass the stretch of a bond to one of its atoms is too low, by up to about half where that atom is much the lighter. The layer is held still too, so the stretch of a heavy atom's bond to one of its light atoms can be several times too low. The layer's copies are spectators, and whatever the equation names is added to them. Every structure has that same count, which stay whole on the slab but are arranged anew, and its energy is taken against the layer alone, as its own search arranged it, which needn't be the lowest way. What is added can squeeze the spectators into the rest of a small cell, which can cost more than on a wide face at this coverage. Only a metal atom that is added, bare or in a complex, may bond to spectators, and not if one of its ligands is their like. Any other bond to one counts as another species, and so as another step. Whether such a layer would form, or last at a process's temperature, isn't tested here. Each reactant and product is at its lowest found, in a cell of its own with the whole layer.", "the_layer_alone_in_rev-vdW-DF2": {"copies_by_their_bonds": {"Cl to 3 Mo": 6}}, "search": "The learned potential PET-MAD began 36 scans and 80 guesses with the bonds half made, tried tops in 32 further arrangements of the spectators, and refined the lowest. DFT tried 2 of its lowest paths, and a lower one may exist. Moves between sites, of the spectators too, are taken to be faster than the step.", "known_errors": ["Against 15 barriers of small molecules on Ru, Rh, Ir and NiAl, derived from measurements (three are those of functionals that match molecular beams, one of them RPBE), the mean absolute error was 0.41 eV (46% of the mean size) in rev-vdW-DF2, 0.50 (55%) in r²SCAN+rVV10, 0.35 (39%) in optB88-vdW and 0.16 (18%) in RPBE. On average rev-vdW-DF2 put the 7 from the gas 0.56 eV (77%) too low, the 5 splittings on the surface 0.29 eV (31%) too low and the 3 recombinations 0.28 eV (22%) too high. In rev-vdW-DF2, 29 differences between them of over 0.2 eV (0.87 on average) were 58% off, and 86% had the right sign. So rev-vdW-DF2 missed our pass mark (0.2 eV and 25%, with differences under 50% off and 85% right in sign). RPBE met it. Trends between faces are barely tested. No measured case had a halogen, a precursor or a large ligand, or was on Mo or a silicide.", "That check is of clean faces. Among spectators only two values were checked, water's binding among O on Ru and CO's barrier to burning among O on Rh (with 0.44 of a layer, against the measured 0.5), and the mean absolute error was 0.18 eV (20% of the mean size) in rev-vdW-DF2, 0.33 (37%) in r²SCAN+rVV10, 0.18 (21%) in optB88-vdW and 0.27 (30%) in RPBE. These are too few for a pass.", "A lower arrangement may exist. A fragment that is no step's reactant has seldom had such a start.", "Of 161 random states and tops on covered faces, a search twice as long from another seed found one lower by over 0.1 eV for 29 (18%), by 1.12 eV at most, and only a higher one for 25. It found one for 1 of the 2 that had none.", "In 14 random cases with no spin in the narrower cells, VASP's r²SCAN+rVV10 gave the saddles' heights over their two ends within 0.008 eV of this program's on average (1.0% of their mean size), and 0.04 eV at worst."], "outcome": "The top is a saddle that was converged on DFT's forces, with a negative curvature along its mode. DFT relaxations from its two sides gave the structures before and after it. Those could stop at 0.05 eV/Å, so either may be a shelf and no true minimum.", "top_above_the_reactants_eV": {"covered": {"rev-vdW-DF2": 1.57, "r²SCAN+rVV10": 1.73, "optB88-vdW": 1.58, "RPBE": 1.47, "range": "0.26 eV, 16% of their mean size (0.16 eV without RPBE)"}}, "top_above_the_products_eV": {"covered": {"rev-vdW-DF2": 0.24, "r²SCAN+rVV10": 0.29, "optB88-vdW": 0.23, "RPBE": 0.22, "range": "0.07 eV, 29% of their mean size (0.06 eV without RPBE)"}}, "reaction_energy_eV": {"covered": {"rev-vdW-DF2": 1.33, "r²SCAN+rVV10": 1.44, "optB88-vdW": 1.34, "RPBE": 1.25, "range": "0.19 eV, 14% of their mean size (0.11 eV without RPBE)", "signs": "agree"}, "clean": {"rev-vdW-DF2": 1.66, "r²SCAN+rVV10": 1.78, "optB88-vdW": 1.65, "RPBE": 1.62}}, "rates": {"about": "By transition-state theory, at kT/h over the highest in free energy of the top and the two sides, with no tunnelling, diffusion or count of equivalent paths. Where two fragments meet, a constant is per site, and is to be multiplied by both coverages. The adsorbate's atoms vibrate harmonically on a rigid slab, with imaginary modes and those under 50 cm⁻¹ raised to that, which understates the entropy of what is loosely bound. They leave out the layer's own vibrations and the entropy of its arrangements.", "°C": [200, 300, 400], "forward": {"rev-vdW-DF2_zero_point_change_to_the_top_eV": -0.17, "rev-vdW-DF2_prefactor_over_the_top_at_300_°C_per_s": "2.8e+12", "log10_rate_constant_per_s": {"rev-vdW-DF2": [-2.5, 0.1, 2.0], "r²SCAN+rVV10": [-4.2, -1.3, 0.8], "optB88-vdW": [-2.6, 0.0, 1.9], "RPBE": [-1.5, 1.0, 2.7], "range": [2.7, 2.3, 1.9], "range_without_RPBE": [1.7, 1.4, 1.2]}}, "backward": {"rev-vdW-DF2_zero_point_change_to_the_top_eV": -0.03, "rev-vdW-DF2_prefactor_over_the_top_at_300_°C_per_s": "6.4e+12", "log10_rate_constant_per_s": {"rev-vdW-DF2": [10.6, 11.0, 11.3], "r²SCAN+rVV10": [10.1, 10.6, 10.9], "optB88-vdW": [10.6, 11.0, 11.3], "RPBE": [10.8, 11.2, 11.4], "range": [0.7, 0.6, 0.5], "range_without_RPBE": [0.5, 0.4, 0.4]}}}, "in_rev-vdW-DF2": {"apart": {"NH3*": "N to 1 Mo", "Cl*": "Cl to 3 Mo", "HCl*": "Cl to 1 Mo", "NH2*": "N to 2 Mo"}, "along_the_path": {"before": {"eV_against_the_top_on_the_structures_mesh": -1.72, "parting_N1–H2_Å": 1.03, "forming_H2–Cl5_Å": 2.38, "bonded": "N to 1 Mo; Cl to 3 Mo"}, "top": {"eV_against_the_top_on_the_structures_mesh": 0.0, "parting_N1–H2_Å": 1.79, "forming_H2–Cl5_Å": 1.38, "bonded": "N to 2 Mo; Cl to 1 Mo"}, "after": {"eV_against_the_top_on_the_structures_mesh": -0.19, "parting_N1–H2_Å": 3.36, "forming_H2–Cl5_Å": 1.37, "bonded": "N to 2 Mo; Cl to 1 Mo"}}, "at_the_top": {"bonds_to_the_slab_Å": {"N1–Mo(s)": [2.22, 2.27], "Cl5–Mo(s)": [2.66]}, "own_bonds_Å": {"N1–H3": 1.03, "N1–H4": 1.03, "H2–Cl5": 1.38}, "bader_charge_e": -0.54, "bader_charges_e": {"N1": -1.21, "H2": 0.35, "H3": 0.36, "H4": 0.36, "Cl5": -0.4}, "work_function_eV": {"the_layer_alone": 4.61, "with_it": 4.33}, "wavenumbers_cm-1": "161i 106 115 155 237 353 500 553 644 765 871 1491 1794 3303 3378", "to_the_nearest_spectators_Å": ["H4–Cl(l) 2.95", "Cl5–Cl(l) 3.39", "Cl5–Cl(l) 3.46"]}}, "notes": ["The clean face's top is no saddle."], "doubts": ["Some of these results are doubtful; see the notes after them."], "notes_on_the_results": {"doubts": ["In rev-vdW-DF2 1 of 6 starts of HCl* didn't stay as they were. The lowest of those became Cl* + H*, 0.03 eV above the given state, which may be short-lived.", "In rev-vdW-DF2 4 of 5 starts of HCl* on the clean face didn't stay as they were. The lowest of those became Cl* + H*, 2.54 eV below the given state, which may be short-lived."]}, "run_times": ["a search for a fragment's layers with the learned potential PET-MAD (80 atoms): 1,005 s on 16 vCPUs (AMD EPYC).", "anneals by molecular dynamics, and relaxations with a learned potential, and not DFT (70 atoms): 75 s on one shared H100.", "relaxations with a learned potential, and not DFT (70 atoms): 1 s on one shared H100.", "rev-vdW-DF2 relaxation of a slab in our DFT code, 4 runs (70 atoms): 36 to 58 s each on 16 vCPUs (AMD EPYC).", "rev-vdW-DF2 single point on a slab in our DFT code, with a search for lower electronic states, 3 runs (70 to 75 atoms): 20 to 385 s each on 16 vCPUs (AMD EPYC).", "a search for a fragment's poses with the learned potential PET-MAD (68 atoms): 48 s on 16 vCPUs (AMD EPYC).", "a search for a step's saddles with the learned potential PET-MAD, 2 runs (69 to 75 atoms): 540 to 1,939 s each on 16 vCPUs (AMD EPYC).", "a search for a fragment's poses among spectators with the learned potential PET-MAD (74 atoms): 112 s on 16 vCPUs (AMD EPYC).", "rev-vdW-DF2 search for a saddle and its ends in our DFT code, with the learned potential PET-MAD choosing the steps (75 atoms): 480 s on 16 vCPUs (AMD EPYC).", "r²SCAN+rVV10 single point on a slab in our DFT code, with a search for lower electronic states, 2 runs (70 to 75 atoms): 107 to 167 s each on 16 vCPUs (AMD EPYC).", "optB88-vdW single point on a slab in our DFT code, with a search for lower electronic states, 2 runs (70 to 75 atoms): 40 to 56 s each on 16 vCPUs (AMD EPYC).", "RPBE single point on a slab in our DFT code, with a search for lower electronic states, 2 runs (70 to 75 atoms): 29 to 51 s each on 16 vCPUs (AMD EPYC).", "rev-vdW-DF2 force constants of an adsorbate by finite differences in our DFT code (75 atoms): 502 s on 16 vCPUs (AMD EPYC)."]}